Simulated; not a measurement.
{"formula": "SrBi2Ta2O9", "space_group": "Aea2", "property": "spin–orbit splittings at the band edges", "method": {"name": "r²SCAN with spin–orbit coupling", "program": "dft", "known_error": "In our tests on 11 semiconductors with no atom heavier than tellurium, r²SCAN's split-off energies were typically 5% under the measured ones (in Carrier and Wei, arXiv:cond-mat/0403409), while its gaps are usually too narrow, and its spin splittings have had only one test against measurement (Sakano et al., arXiv:1205.3005)."}, "notes": ["The bands, and so the gap, were made self-consistent with spin–orbit coupling, with no atom moved.", "Coordinates of k are in the reciprocal axes of the conventional cell."], "structure": {"cell": {"a": 5.554, "b": 25.159, "c": 5.585}, "sites": [["Sr", "4a", 0, 0, 0], ["Bi", "8b", 0.0064, 0.2003, 0.1081], ["Ta", "8b", 0.0004, 0.0833, 0.5016], ["O", "4a", 0, 0, 0.4866], ["O", "8b", 0.0113, 0.158, 0.477], ["O", "8b", 0.2385, 0.424, 0.7305], ["O", "8b", 0.2406, 0.0744, 0.7507], ["O", "8b", 0.2455, 0.2501, 0.8035]], "relaxed_in": "r²SCAN", "starting_structure": "a calculated one from the Alexandria database"}, "values": {"r²SCAN_gap_without_the_coupling_eV": 2.86, "r²SCAN_gap_with_the_coupling_eV": 2.84, "valence_top_at": "near k = (0.48, 0.02, 0.52)", "conduction_bottom_at": "near k = (0.01, 0.98, 0)", "valence_spin_splitting_meV": 7, "conduction_spin_splitting_meV": 5, "conduction_spin_splitting_coefficient_α_eV_Å": 0.22}, "measured": ["Measured on SrBi2Ta2O9 (Cmc21): band gap 3.94 eV (photoconductivity)."], "ground_state": {"method": "r²SCAN", "program": "dft", "energy_above_hull_meV_per_atom": 5, "magnetic_order": "none"}, "notes_on_the_results": {"notes": ["Without the coupling, neither edge is a threefold level that lies clear of the other bands, so no split-off energy is given.", "Spins at the valence edge: the band's two branches lie 7.5 meV apart. The edge lies 0.124 Å⁻¹ from the zone-boundary point k = (0.5, 0.5, 0.5), where time reversal makes them meet, and 4.0 meV higher than the band there. At that point the level is fourfold, or nearly, so no one linear coefficient describes it.", "Spins at the conduction edge: the band's two branches lie 5.2 meV apart. The edge lies 0.013 Å⁻¹ from the zone-boundary point k = (0, 1, 0), where time reversal makes them meet, and 1.1 meV lower than the band there. Near that point they part by 2αk, with a linear coefficient α of 0.22 eV Å along [1 0 0] and next to nothing across it. The spins keep mostly to one axis, along [0 1 0]. Their component along it makes up 100% of their squared length, with each direction of k weighted by its splitting squared. Rashba's pattern makes up 57% of the spins' squared length, with the same weights.", "The remaining notes are on the crystal's structure and ground state.", "The crystal lies 5 meV per atom above another structure of this formula, a measured one (COD 1525918) in space group Cmc2_1.", "Without spin–orbit coupling, a wide gap in r²SCAN of an oxide of Bi is typically within about 10% of the measured edge of absorption."]}, "run_times": {"this_property": ["r²SCAN+SOC single point with band energies (28 atoms, 32 k-points, with a search for the band edges over many further k-points): 1.8 min on 16 vCPUs (AMD EPYC)."]}}